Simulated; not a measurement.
{"formula": "Sc5Mg", "space_group": "Cm", "property": "magnetic moments under pressure", "method": {"name": "r²SCAN, from cells of slightly less and more volume with the shape and atoms relaxed, at 0 K", "program": "dft", "known_error": "In our tests of r²SCAN on three strongly magnetic metals, the net moment's fall with pressure was within 12% of the measured one in two of them, but three times too small in YFe₂, and in 29 crystals whose d ln m/d ln V was 1 or more, another meta-GGA found no magnetic order in half, and typically differed by a factor of two in the rest."}, "notes": ["The remaining notes are on the crystal's structure and ground state.", "r²SCAN can give a metal moments that are too large, or that the real one lacks, and can choose the wrong order."], "caution": "The crystal's structure or ground state is in some doubt; see the notes after the results.", "values": {"log_moment_slope_with_log_volume": 0.57, "hydrostatic_bulk_modulus_GPa": 52.9}, "structure": {"cell": {"a": 12.002, "b": 3.274, "c": 7.758, "beta": 104.76}, "sites": [["Sc", "2a", 0, 0, 0], ["Sc", "2a", 0.048, 0, 0.6079], ["Sc", "2a", 0.3314, 0, 0.6648], ["Sc", "2a", 0.3833, 0, 0.2751], ["Sc", "2a", 0.6565, 0, 0.3368], ["Mg", "2a", 0.7223, 0, 0.9469]], "relaxed_in": "r²SCAN", "starting_structure": "a calculated one from the Alexandria database"}, "ground_state": {"method": "r²SCAN", "program": "dft", "energy_above_hull_meV_per_atom": 29, "magnetic_order": "antiferromagnetic", "kind_of_order_is_decided_in_this_method": false}, "notes_on_the_results": {"notes": ["With 2% less and more volume (steps of 0.02 in ln V), and the shape and atoms relaxed, in the same magnetic order, the pressure changes by +1.09 and −1.02 GPa, which is a bulk modulus of 52.9 GPa. Each 1% of volume changes a by 0.35%, b by 0.32% and c by 0.34%, and the angles too.", "The integral of the spin density's size, which is 0.43 μB per atom, changes by −1.16% when squeezed and by +1.12% when stretched, so d ln m/d ln V is 0.57.", "The remaining notes are on the crystal's structure and ground state.", "The magnetic order is undecided, since the lowest states are too close to rank with confidence."]}, "run_times": {"this_property": ["r²SCAN relaxation in a fixed cell, 7 runs (12 atoms, 300 k-points, spin-polarised): from 59 s (1 step) to 2.4 min (4 steps) on 16 vCPUs (AMD EPYC), summing to 12 min."]}}